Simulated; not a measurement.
{"formula": "Ba2V2Te2O11", "space_group": "P2_1/m", "property": "refractive index and optical absorption", "method": {"name": "r²SCAN by independent particles, moved to HSE06's gap, without excitons, local fields, phonons or spin–orbit coupling", "program": "dft", "known_error": "In our tests on 54 crystals with direct gaps over 1.2 eV, it missed the refractive index measured below the gap by 3% on average, while Abbe numbers were about a quarter too high, and absorption near the edge was often only half the measured."}, "notes": ["If p, d or f levels of Te form a band edge, spin–orbit coupling mixes them, which can brighten a weak or forbidden transition, though not one that parity forbids, and can shrink the spread between polarisations.", "The onsets share the error of HSE06's gap. In our tests on 35 oxides of early transition metals to which it gave over 4 eV, HSE06's gap was always wider than the measured one, mostly an edge of absorption, by 1.0 eV on average.", "Coordinates of k are in the reciprocal axes of the conventional cell.", "The remaining notes are on the crystal's structure and ground state.", "In our tests on thirteen oxides of pentavalent V, the gap in r²SCAN was from 13% narrower than the measured one to 30% wider, and more often wider."], "values": {"refractive_index_at_long_wavelengths": 1.98, "electronic_permittivity": 3.92, "refractive_index_at_589_nm": 2.03, "refractive_index_at_589_nm_by_polarisation": {"along a": 1.98, "along b": 2.03, "perpendicular to the ab plane": 2.08}, "birefringence_at_long_wavelengths": 0.087, "birefringence_at_589_nm": 0.099, "abbe_number": 27, "onset_of_direct_absorption_at_1_per_μm_eV": 4.79, "onset_above_band_gap_eV": 0.2, "onset_of_direct_absorption_at_10_per_μm_eV": 4.83, "direct_absorption_at_589_nm_per_μm": 0, "efficiency_of_an_ideal_solar_cell_0.5_μm_thick_by_direct_absorption_percent": 0.0}, "structure": {"cell": {"a": 7.525, "b": 7.684, "c": 9.629, "beta": 93.81}, "sites": [["Ba", "2e", 0.1313, 0.25, 0.3556], ["Ba", "2e", 0.8662, 0.25, 0.9275], ["V", "2e", 0.3887, 0.25, 0.0754], ["V", "2e", 0.6854, 0.25, 0.5131], ["Te", "4f", 0.289, 0.0359, 0.7382], ["O", "2e", 0.1959, 0.25, 0.6464], ["O", "2e", 0.3385, 0.25, 0.8896], ["O", "2e", 0.4846, 0.25, 0.4346], ["O", "2e", 0.6145, 0.25, 0.1175], ["O", "2e", 0.6787, 0.25, 0.6832], ["O", "4f", 0.082, 0.5195, 0.8195], ["O", "4f", 0.1949, 0.5676, 0.5507], ["O", "4f", 0.2957, 0.0751, 0.1422]], "relaxed_in": "r²SCAN", "starting_structure": "a measured one from the Crystallography Open Database"}, "ground_state": {"method": "r²SCAN", "program": "dft", "energy_above_hull_meV_per_atom": 2, "magnetic_order": "none"}, "notes_on_the_results": {"notes": ["Every transition is moved up by 1.05 eV, which makes the least direct gap 4.61 eV, as in HSE06. The band gap in HSE06 is 4.58 eV, and without phonons nothing is absorbed between the two.", "The transition across r²SCAN's least direct gap, at the zone-boundary point k = (0.5, 0, −0.5), is weak: its Kane energy 2|p|²/m is 0.05 eV, as a mean over polarisations. The first transition at that point whose mean Kane energy is 1 eV or more lies 0.94 eV higher.", "Some polarisation reaches 1 per μm at 4.63 eV, and at 4.83 eV all of them do, a spread of 0.20 eV. The first polarisation lies along b and the last along b, 0° apart. In between, the strongest absorption falls back to 0.97 per μm, at 4.77 eV.", "Up to 12 eV, the mean ε₂, smoothed, has peaks of 3.1 at 5.5 eV and 5.7 at 7.8 eV."]}, "run_times": {"this_property": ["HSE06 single point with band energies (34 atoms, 12 k-points, bands at 6 k-points): 55 s on 16 vCPUs (AMD EPYC).", "r²SCAN single point with independent-particle optics, 2 runs (34 atoms, 36 k-points): 26 s (1 k-point for the optics, 103 empty bands) and 8.8 min (153 empty bands) on 16 vCPUs (AMD EPYC).", "Together these used 2.7 vCPU-hours."]}}